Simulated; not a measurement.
{"formula": "Sr2MgZn3Ge4", "space_group": "P-4m2", "property": "relaxed structure and formation energy", "method": {"name": "r²SCAN", "program": "dft", "known_error": "On alloys and other crystals with few anions or none in our tests, it missed measured formation enthalpies by 0.05 eV per atom and volumes by 1.5% on average. Its competing phases and elements may have used one too. Put on one zero, their energies agreed within 0.13 meV per atom in nine of ten, but about one magnetic run in fifty ended in another state."}, "notes": ["A learned potential took the relaxation's first steps, and DFT finished it. No distortion of lower symmetry was looked for, except any that an order of spins or orbitals brings, so the crystal may be unstable against one.", "The hull is built from a list of measured and predicted phases of these elements, in the same method. Most of those were relaxed by a learned potential and then loosely by DFT, which in a few left the potential's cell as it was.", "The states at the Fermi level are averaged over about 0.1 eV.", "A label such as Zn1 counts that element's sites, in the structure's order.", "Our list of phases has no other structure of this formula, so none was compared."], "values": {"formation_energy_eV_per_atom": -0.453, "energy_above_hull_meV_per_atom": 1, "cohesive_energy_eV_per_atom": 2.98, "band_gap_eV": 0.0, "states_at_fermi_level_per_eV_per_atom": 0.24, "unenhanced_sommerfeld_coefficient_mJ_per_K2_per_mol_of_atoms": 0.56, "density_g_per_cm3": 5.45, "volume_Å3_per_atom": 20.91, "magnetic_order": "none", "dimensions_of_bonding": 3, "is_polar": false, "nearest_neighbours_Å": {"Zn–Ge": 2.48, "Mg–Ge": 2.67, "Sr–Zn": 3.33}, "neighbours": {"Sr": "6 Zn (4 at 3.33 and 2 at 3.55 Å), 8 Ge (4 at 3.35 and 4 at 3.43 Å) and 2 Mg at 3.55 Å", "Mg": "4 Ge at 2.67 Å, 4 Zn at 3.10 Å and 4 Sr at 3.55 Å", "Zn1": "4 Ge at 2.67 Å, 4 Mg at 3.10 Å and 4 Sr at 3.55 Å", "Zn2": "5 Ge (1 at 2.48 and 4 at 2.61 Å) and 4 Sr at 3.33 Å", "Ge1 and Ge2": "4 Zn at 2.61 Å, 4 Ge at 3.10 Å and 4 Sr at 3.43 Å [distorted cuboctahedron]", "Ge3": "3 Zn (1 at 2.48 and 2 at 2.67 Å), 2 Mg at 2.67 Å and 4 Sr at 3.35 Å"}, "lowest_mixture_of_other_formulas": [{"formula": "SrZn2Ge2", "space_group": "P4/nmm", "share_of_atoms": 0.625, "formation_energy_eV_per_atom": -0.422, "structure_is_by_analogy": true}, {"formula": "Sr3Zn2Ge4", "space_group": "C2/m", "share_of_atoms": 0.225, "formation_energy_eV_per_atom": -0.615, "structure_is_from": "Alexandria"}, {"formula": "Mg2Ge", "space_group": "Fm-3m", "share_of_atoms": 0.15, "formation_energy_eV_per_atom": -0.351, "structure_is_from": "the Materials Project"}], "energy_above_that_mixture_meV_per_atom": 1}, "structure": {"cell": {"a": 4.39, "c": 10.852}, "sites": [["Sr", "2g", 0, 0.5, 0.2576], ["Mg", "1a", 0, 0, 0], ["Zn", "1b", 0.5, 0.5, 0], ["Zn", "2g", 0, 0.5, 0.6304], ["Ge", "1c", 0.5, 0.5, 0.5], ["Ge", "1d", 0, 0, 0.5], ["Ge", "2g", 0, 0.5, 0.8593]], "relaxed_in": "r²SCAN", "before_relaxation": {"source": "a calculated one from the Alexandria database", "space_group": "P-4m2", "cell": {"a": 4.422, "c": 11.005}, "sites": [["Sr", "2g", 0, 0.5, 0.2566], ["Mg", "1a", 0, 0, 0], ["Zn", "1b", 0.5, 0.5, 0], ["Zn", "2g", 0, 0.5, 0.6312], ["Ge", "1c", 0.5, 0.5, 0.5], ["Ge", "1d", 0, 0, 0.5], ["Ge", "2g", 0, 0.5, 0.8598]]}}, "notes_on_the_results": {"notes": ["The formation energy is relative to fcc Sr (ferromagnetic in r²SCAN, unlike the real metal; the moments lower it by about 8 meV per atom), hcp Mg, hcp Zn and diamond Ge.", "The relaxed crystal is itself among the listed phases, one from Alexandria.", "No lower state came from starting with parallel spins.", "Its electrons could fill whole bands, but these overlap the next by at least 0.73 eV."]}, "run_times": {"relaxation_and_ground_state": ["The learned potential PET-MAD, first guess at the structure, which DFT may not use (10 atoms): 14 s on 4 vCPUs (AMD EPYC).", "r²SCAN single point, 5 runs (10 atoms): from 12 s (144 k-points, light settings) to 27 s (432 k-points) on 4 vCPUs (AMD EPYC), summing to 94 s.", "r²SCAN relaxation (10 atoms, 196 k-points, 5 steps): 12 s on 16 vCPUs (AMD EPYC).", "r²SCAN single point with band energies (10 atoms, 256 k-points, bands at 121 k-points): 19 s on 16 vCPUs (AMD EPYC).", "Together these used 15 vCPU-minutes."]}}